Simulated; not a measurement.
{"title": "Oxidant's insertion, on α-cristobalite SiO₂(101) with 4.9 single silanols per nm²: first GaEt₃ binds at O–H and loses Et as C₂H₆; and in this step O₃ enters the grafted atom's bond to Et", "sort": "oxidant's insertion", "process": "Steps of this sort occur in a co-reactant's half-cycle of atomic layer deposition. These molecules and this surface are one of many combinations that were calculated for comparison, and need not be a working process.", "equation": "O–GaEt₂* + O₃ → O–GaEt(OOOEt)*", "notation": "A star marks what is bound to the surface. The atoms before a grafted atom count the surface's hydrogens that its ligands have taken, and it may be bonded to more. Et is ethyl.", "surface": "α-cristobalite SiO₂(101) with 4.9 single silanols per nm², carrying the product of O–H* + GaEt₃ → O–GaEt₂* + C₂H₆. Its Ga atom is bonded to one O and one OH of the face's own", "molecules": ["GaEt₃, triethylgallium (TEGa)", "O₃, ozone"], "series": [{"series": "on several surfaces: first GaEt₃ binds at X–H and loses Et as C₂H₆; and in this step O₃ enters the grafted atom's bond to Et", "what_changes": "the surface", "here": "α-cristobalite SiO₂(101) with 4.9 single silanols per nm²"}, {"series": "on α-cristobalite SiO₂(101) with 4.9 single silanols per nm²: first MEt₃ binds at O–H and loses Et as C₂H₆; and in this step O₃ enters the grafted atom's bond to Et", "what_changes": "the central atom M", "here": "Ga"}, {"series": "on α-cristobalite SiO₂(101) with 4.9 single silanols per nm²: first GaL₃ binds at O–H and loses L as HL; and in this step O₃ enters the grafted atom's bond to L", "what_changes": "the ligand L", "here": "Et"}], "method": {"slab": "The slab was cut from the bulk crystal, with two sheets of tetrahedra. Its lowest layers are held at the bulk's places, and their cut bonds are capped with H. Its top was annealed with the learned potential PET-MAD-S 1.6, and r²SCAN+rVV10 then chose among several forms. The cell has r²SCAN+rVV10's own lattice constants. For this record DFT relaxed all but the 40 held atoms of the slab's 126 (GaSi₃₂C₄H₂₅O₆₄), in a periodic cell of 12.86 by 12.86 Å at 99° (1.63 nm²) that is 25 Å high.", "dft": "Plane-wave PAW DFT in our DFT code, with a cutoff of 540 eV (around which the plane waves fade out), the Γ point alone, Gaussian smearing of 0.01 eV and a dipole correction. Each gas is one molecule in a box, at the same cutoff. Structures were converged on r²SCAN+rVV10's own forces, to 0.03 eV/Å unless a doubt says otherwise, by our optimiser, in which a learned potential only chooses the next point. Each energy is then a single point with a search for lower electronic states, magnetic ones included. The values in HSE06-D3(BJ), rev-vdW-DF2, RPBE and ωB97M-V are such single points on r²SCAN+rVV10's structures, and not those methods' own minima or saddles. RPBE has no dispersion term, so can put a state that dispersion binds, as it does a large adsorbed molecule, far too high.", "search": "Paths were searched with the potential PET-MAD (PET-MAD-S 1.6, learned from r²SCAN without spin), with D3(BJ) added. From 2 choices of reacting atoms it relaxed 249 poses with the bonds half made, tried to climb from 38 of them to saddles, and drove the bonds from 20 other starts, and found 25 paths, repeats included. A second learned potential made 139 further searches for saddles and relaxed 200 poses of the adsorbed gas. 7 of the lowest paths were then tried in DFT. The record gives one that runs downhill from the gas if there is one, and otherwise the lowest, preferring those without side reactions. Each saddle has a negative curvature in DFT, and was followed down on both sides. A lower path, or another reaction altogether, may exist. Any barrier between the gas and the path's start wasn't searched for in DFT.", "zero_point_terms": "They are harmonic, from the vibrations of 17 atoms at and around the reacting bonds, with all the others held. Each is for r²SCAN+rVV10's own states, and needn't suit a method whose value is between others."}, "known_errors": ["This sort of step hasn't been checked against measurements. Where 17 of our saddles' energies from the gas were set against experiments, mostly for small molecules on silicon and metals, r²SCAN+rVV10 was off by 0.38 eV on average (70% of their mean size), and too low in 16. On the same structures the error was 0.30 eV (55%) in rev-vdW-DF2, 0.28 eV (51%) in RPBE.", "In 97 random steps of this kind, searched with one potential, a second search with twice the tries found a path more than 0.1 eV lower, or one with no barrier, in 16, where barriers averaged 0.9 eV. Three slower ones hadn't ended, and neither search can find a mechanism that wasn't among its routes.", "On our structures, mostly of non-metals, VASP's single points repeated 133 of r²SCAN+rVV10's barriers to 0.008 eV on average (1% of their mean size), and 159 reaction energies to 0.012 eV (1%). A finer k-mesh moved such values by under 0.01 eV on average (under 1%), and by 0.17 eV at most.", "Energies are electronic ones, extrapolated to no smearing, with no zero-point, thermal or entropy terms and no spin–orbit coupling. They hold for this slab and coverage, and the slab's size wasn't varied for this case."], "doubts": ["Ozone is partly a diradical, which one determinant describes poorly, so its barriers are less sure than the others'.", "Some of these results are doubtful; see the notes after them."], "reacting_bonds": {"site_and_mechanism": "with an end oxygen going to each atom", "bonds_to_form": ["Ga112–O127", "C114–O129"], "bonds_to_break": ["Ga112–C114"]}, "outcome": "One saddle was found on the path.", "values": [{"quantity": "barrier, for a later part of the step", "definition": "The energy of the saddle less that of the path's start.", "eV": {"r²SCAN+rVV10": 0.03, "HSE06-D3(BJ)": 0.06, "rev-vdW-DF2": 0.0, "RPBE": 0.05, "ωB97M-V": 0.05}, "agreement": "The slab's 4 methods with dispersion span 0.06 eV.", "zero_point_term_to_add_eV": {"r²SCAN+rVV10": 0.0}}, {"quantity": "saddle's energy from the gas, for a later part of the step", "definition": "The energy of the saddle less that of the reactants apart. It's negative where the saddle lies below the gas's level.", "eV": {"r²SCAN+rVV10": -1.15, "HSE06-D3(BJ)": -0.79, "rev-vdW-DF2": -0.71, "RPBE": -0.32, "ωB97M-V": -0.81}, "agreement": "The slab's 4 methods with dispersion agree on the sign, and span 0.44 eV, or 38% of r²SCAN+rVV10's value. RPBE, without dispersion, has the same sign as r²SCAN+rVV10.", "zero_point_term_to_add_eV": {"r²SCAN+rVV10": -0.04}}, {"quantity": "reverse barrier, for a part of the step", "definition": "The energy of the saddle less that of the path's end.", "eV": {"r²SCAN+rVV10": 2.13, "HSE06-D3(BJ)": 2.42, "rev-vdW-DF2": 2.24, "RPBE": 2.29, "ωB97M-V": 2.6}, "agreement": "The slab's 4 methods with dispersion span 0.47 eV, or 22% of r²SCAN+rVV10's value.", "zero_point_term_to_add_eV": {"r²SCAN+rVV10": -0.18}}, {"quantity": "reaction energy", "definition": "The energy of the path's end less that of the reactants apart. It's negative where the step releases energy. The product is the minimum in which this path ends, and may not be the lowest.", "eV": {"r²SCAN+rVV10": -3.28, "HSE06-D3(BJ)": -3.21, "rev-vdW-DF2": -2.96, "RPBE": -2.6, "ωB97M-V": -3.41}, "agreement": "The slab's 4 methods with dispersion agree on the sign, and span 0.45 eV, or 14% of r²SCAN+rVV10's value. RPBE, without dispersion, has the same sign as r²SCAN+rVV10.", "zero_point_term_to_add_eV": {"r²SCAN+rVV10": 0.14}}, {"quantity": "reaction energy to the lowest product found", "definition": "The same equation's energy, to the lowest product of a separate search over sites and conformers, which a learned potential proposed and DFT relaxed. No path to that product was calculated. This case's series take this value. Its route or site, before it relaxed: with an end oxygen going to each atom. In it Ga112 is bonded to O98, O127, C114 and O104; C121 is bonded to H125, H126, O129 and C120; O127 is bonded to O128 and Ga112; O129 is bonded to O128 and C121. It's the lower of the two in r²SCAN+rVV10, but in RPBE the product of the plain reaction energy lies lower.", "eV": {"r²SCAN+rVV10": -3.45, "HSE06-D3(BJ)": -3.39, "rev-vdW-DF2": -3.11, "RPBE": -2.47, "ωB97M-V": -3.6}, "agreement": "The slab's 4 methods with dispersion agree on the sign, and span 0.49 eV, or 14% of r²SCAN+rVV10's value. RPBE, without dispersion, has the same sign as r²SCAN+rVV10."}], "rate_constants": {"about": "log₁₀ of rates in s⁻¹ over one saddle at one site, by harmonic transition-state theory. Each takes its method's energies, and r²SCAN+rVV10's quantum vibrations of the atoms that the zero-point terms cover, with those under 50 cm⁻¹ raised to that. The spread is that of the methods with dispersion. It isn't the whole error, since tunnelling, other paths, anharmonic motion and the other atoms' entropy are left out. None is given where a barrier is too low for the theory, or from a molecule that the method binds by under 3kT. They haven't been checked against measurements, and aren't rates of growth or etching.", "tables": [{"of": "From the path's start over the saddle. The molecule can desorb instead, so this doesn't rank gases by how readily they react. That saddle is only a later part's, and an earlier one may lie higher.", "rates": [{"celsius": 100, "log10_per_second": {"r²SCAN+rVV10": 11.6, "HSE06-D3(BJ)": 11.2, "rev-vdW-DF2": null, "RPBE": 11.4, "ωB97M-V": 11.3}}, {"celsius": 200, "log10_per_second": {"r²SCAN+rVV10": 11.7, "HSE06-D3(BJ)": 11.3, "rev-vdW-DF2": null, "RPBE": 11.5, "ωB97M-V": 11.5}}, {"celsius": 300, "log10_per_second": {"r²SCAN+rVV10": 11.7, "HSE06-D3(BJ)": 11.4, "rev-vdW-DF2": null, "RPBE": 11.6, "ωB97M-V": 11.6}}, {"celsius": 400, "log10_per_second": {"r²SCAN+rVV10": 11.8, "HSE06-D3(BJ)": 11.5, "rev-vdW-DF2": null, "RPBE": 11.6, "ωB97M-V": 11.6}}]}, {"of": "Backwards from the path's end over the saddle. That saddle is only a later part's, and an earlier one may lie higher.", "rates": [{"celsius": 100, "log10_per_second": {"r²SCAN+rVV10": -12.8, "HSE06-D3(BJ)": -16.7, "rev-vdW-DF2": -14.3, "RPBE": -14.9, "ωB97M-V": -19.1}, "spread_in_decades": 6.3}, {"celsius": 200, "log10_per_second": {"r²SCAN+rVV10": -7.0, "HSE06-D3(BJ)": -10.1, "rev-vdW-DF2": -8.2, "RPBE": -8.6, "ωB97M-V": -12.0}, "spread_in_decades": 5.0}, {"celsius": 300, "log10_per_second": {"r²SCAN+rVV10": -3.2, "HSE06-D3(BJ)": -5.7, "rev-vdW-DF2": -4.2, "RPBE": -4.5, "ωB97M-V": -7.3}, "spread_in_decades": 4.1}, {"celsius": 400, "log10_per_second": {"r²SCAN+rVV10": -0.5, "HSE06-D3(BJ)": -2.7, "rev-vdW-DF2": -1.3, "RPBE": -1.6, "ωB97M-V": -4.0}, "spread_in_decades": 3.5}]}]}, "states": {"about": "All of these are r²SCAN+rVV10's, unless a key names another method. An atom's number is its place in the cell, and a bonded neighbour is any atom within about 1.3 times the sum of the covalent radii, which at a saddle can be a mere contact. Energies count from the surface before the step, with any arriving gas far away. An imaginary wavenumber is from DFT's curvature along a direction that the optimiser's model gave, so its size is a lower limit. Atoms' moments are Hirshfeld's. A slab's gap and edges are those of the whole thin slab at its k-points, surface states and underside included, so they aren't the material's own. Where a molecule has no bound empty level, its LUMO is a state of its box. The dipole is the whole cell's, and is positive where its positive end is on top.", "in_order": [{"state": "the surface before the step", "is": "a minimum", "lengths_Å": {"Ga112–C114": 1.96}, "bonded_neighbours_Å": {"Ga112": "O98 1.89, O104 2.25, C114 1.96, C121 1.96", "C114": "H119 1.09, H118 1.09, C113 1.53, Ga112 1.96"}, "bader_charges_e": {"Ga112": 1.49, "C114": -0.36}, "gap_eV": {"r²SCAN+rVV10": 4.68, "HSE06-D3(BJ)": 5.46}, "band_edges_from_the_vacuum_eV": {"r²SCAN+rVV10": {"highest_filled": -6.14, "lowest_empty": -1.46}, "HSE06-D3(BJ)": {"highest_filled": -6.71, "lowest_empty": -1.25}}, "dipole_e_Å": 0.04}, {"state": "the arriving gas", "is": "a molecule of O₃", "bonded_neighbours_Å": {"O127": "O128 1.27", "O129": "O128 1.27"}, "bader_charges_e": {"O127": -0.1, "O129": -0.1}, "moments_muB": {"molecule": 0.0, "O127": 0.34, "O129": -0.34}, "homo_lumo_gap_eV": {"r²SCAN+rVV10": 2.37, "HSE06-D3(BJ)": 4.42}}, {"state": "the path's start", "is": "a minimum", "energy_eV": -1.18, "lengths_Å": {"Ga112–O127": 1.88, "C114–O129": 3.44, "Ga112–C114": 2.62}, "bonded_neighbours_Å": {"Ga112": "O98 1.81, O127 1.88, O104 2.33, C121 1.95", "C114": "H118 1.08, H119 1.08, C113 1.48", "O127": "O128 1.48, Ga112 1.88", "O129": "O128 1.26"}, "bader_charges_e": {"Ga112": 1.66, "C114": -0.12, "O127": -0.63, "O129": -0.19, "sum over the atoms from the gas": -0.72}, "moments_muB": {"cell": 0.0, "C114": 0.61, "O129": -0.51, "O128": -0.39}, "gap_eV": {"r²SCAN+rVV10": 1.67, "HSE06-D3(BJ)": 2.82}, "dipole_e_Å": 0.16}, {"state": "the saddle", "is": "a saddle", "energy_eV": -1.15, "lengths_Å": {"Ga112–O127": 1.88, "C114–O129": 2.89, "Ga112–C114": 2.79}, "angles_deg": {"C114–Ga112–O127": 87, "Ga112–C114–O129": 56}, "imaginary_wavenumber_per_cm": 61, "bonded_neighbours_Å": {"Ga112": "O98 1.82, O127 1.88, O104 2.27, C121 1.95", "C114": "H118 1.08, H119 1.08, C113 1.47", "O127": "O128 1.48, Ga112 1.88", "O129": "O128 1.27"}, "bader_charges_e": {"Ga112": 1.68, "C114": -0.1, "O127": -0.63, "O129": -0.21, "sum over the atoms from the gas": -0.76}, "moments_muB": {"cell": 0.0, "C114": 0.6, "O129": -0.47, "O128": -0.36}, "gap_eV": {"r²SCAN+rVV10": 1.64, "HSE06-D3(BJ)": 2.67}, "dipole_e_Å": 0.13}, {"state": "the path's end", "is": "a minimum", "energy_eV": -3.28, "lengths_Å": {"Ga112–O127": 1.86, "C114–O129": 1.43, "Ga112–C114": 3.96}, "bonded_neighbours_Å": {"Ga112": "O98 1.81, O127 1.86, O104 2.15, C121 1.94", "C114": "H118 1.09, H119 1.09, O129 1.43, C113 1.51", "O127": "O128 1.44, Ga112 1.86", "O129": "C114 1.43, O128 1.43"}, "bader_charges_e": {"Ga112": 1.7, "C114": 0.5, "O127": -0.66, "O129": -0.57, "sum over the atoms from the gas": -1.29}, "gap_eV": {"r²SCAN+rVV10": 4.79, "HSE06-D3(BJ)": 6.0}, "dipole_e_Å": 0.12}]}, "structures": {"about": "Positions in Å of the reacting groups and the atoms that hold them, with the vacuum along +z. The slab is periodic in its plane, so two bonded atoms may be printed a cell apart. The minima and saddles are r²SCAN+rVV10's.", "the path's start": "O98 1.46 11.28 13.84; O104 4.64 11.48 14.12; Ga112 2.61 11.33 15.25; C113 -0.46 12.49 16.19; C114 0.50 11.55 16.80; H118 1.06 11.83 17.68; H119 0.38 10.49 16.62; C121 3.13 9.74 16.24; O127 2.67 13.21 15.37; O128 3.27 13.66 16.64; O129 3.70 12.70 17.33", "the saddle": "O98 1.47 11.27 13.86; O104 4.63 11.46 14.10; Ga112 2.66 11.35 15.23; C113 -0.30 12.72 16.46; C114 0.40 11.49 16.87; H118 0.74 11.36 17.89; H119 0.30 10.59 16.27; C121 3.14 9.75 16.24; O127 2.72 13.23 15.35; O128 2.83 13.66 16.76; O129 2.96 12.66 17.52", "the path's end": "O98 1.48 11.29 13.83; O104 4.63 11.45 14.08; Ga112 2.75 11.43 15.12; C113 1.37 15.45 17.91; C114 1.06 14.00 17.62; H118 0.45 13.54 18.40; H119 0.54 13.88 16.66; C121 3.03 9.99 16.39; O127 2.67 13.27 15.35; O128 3.16 13.62 16.66; O129 2.22 13.15 17.63"}, "notes_on_the_results": {"doubts": ["At the path's start Ga112–C114 parted already. No saddle was located for that, and one may lie higher.", "One of the potential's lowest adsorbed complexes reacted as DFT relaxed it, by this step or another, so there may be a way with no barrier, or a deeper well before the saddle."]}, "run_times": ["search for the lowest product with the learned potential PET-MAD and D3(BJ), 2 runs (129 to 134 atoms): 605 to 776 s each on 16 vCPUs (AMD EPYC).", "first guesses at the step's saddles with the learned potential PET-MAD and D3(BJ), 2 runs (129 to 134 atoms): 492 to 675 s each on 16 vCPUs (AMD EPYC).", "relaxations with a learned potential, and not DFT, 3 runs (126 to 129 atoms): 8 to 83 s each on one shared H100.", "checks of the proposed structures with the learned potential PET-MAD and D3(BJ), 3 runs (129 to 134 atoms): 20 to 599 s each on 8 vCPUs (AMD EPYC, Intel Xeon).", "r²SCAN+rVV10 relaxation in our DFT code, with the learned potential PET-MAD choosing the steps, 14 runs (112 to 129 atoms): 32 to 1,429 s each on 16 vCPUs (AMD EPYC, Intel Xeon).", "r²SCAN+rVV10 single point in our DFT code, with a search for lower electronic states, 17 runs (112 to 129 atoms): 43 to 747 s each on 16 vCPUs (AMD EPYC, AMD EPYC 9755, Intel Xeon, Intel Xeon Platinum 8488C).", "r²SCAN+rVV10 relaxation of a molecule in our DFT code, with the learned potential PET-MAD choosing the steps, 3 runs (3 to 22 atoms): 18 to 55 s each on 8 vCPUs (AMD EPYC).", "r²SCAN+rVV10 single point of a molecule in our DFT code, with a search for lower electronic states, 3 runs (3 to 22 atoms): 31 to 55 s each on 8 vCPUs (AMD EPYC).", "search for the step's paths with the learned potential PET-MAD and D3(BJ) (129 atoms): 6,743 s on 16 vCPUs (AMD EPYC).", "searches for saddles and their ends with a learned potential, and not DFT, 3 runs (129 atoms): 8 to 281 s each on one shared H100.", "turning groups about their bonds, with no energies: 2 s on 4 vCPUs (Intel Xeon).", "r²SCAN+rVV10 search for saddles and their ends in our DFT code, with the learned potential PET-MAD choosing the steps, 3 runs (129 atoms): 754 to 12,957 s each on 16 vCPUs (AMD EPYC, Intel Xeon).", "rev-vdW-DF2 single point in our DFT code, with a search for lower electronic states, 2 runs (126 to 129 atoms): 53 to 67 s each on 16 vCPUs (AMD EPYC).", "RPBE single point in our DFT code, with a search for lower electronic states, 2 runs (126 to 129 atoms): 45 to 56 s each on 16 vCPUs (AMD EPYC, Intel Xeon).", "HSE06-D3(BJ) single point in our DFT code, with a search for lower electronic states (129 atoms): 17 s on one H100.", "ωB97M-V single point in our DFT code, with a search for lower electronic states (129 atoms): 31 s on one H100.", "rev-vdW-DF2 single point of a molecule in our DFT code, with a search for lower electronic states (3 atoms): 19 s on 8 vCPUs (AMD EPYC).", "RPBE single point of a molecule in our DFT code, with a search for lower electronic states (3 atoms): 10 s on 8 vCPUs (AMD EPYC).", "HSE06-D3(BJ) single point of a molecule in our DFT code, with a search for lower electronic states (3 atoms): 12 s on 8 vCPUs (AMD EPYC).", "ωB97M-V single point of a molecule in our DFT code, with a search for lower electronic states (3 atoms): 31 s on 8 vCPUs (AMD EPYC).", "HSE06-D3(BJ) single point in our DFT code, with a search for lower electronic states (126 atoms): 19 s on one H200.", "ωB97M-V single point in our DFT code, with a search for lower electronic states (126 atoms): 29 s on one H200.", "rev-vdW-DF2 single points on 3 structures in our DFT code, with a search for lower electronic states (129 atoms): 359 s on 16 vCPUs (Intel Xeon 6975P-C).", "RPBE single points on 3 structures in our DFT code, with a search for lower electronic states (129 atoms): 163 s on 16 vCPUs (AMD EPYC).", "HSE06-D3(BJ) single points on 3 structures in our DFT code, with a search for lower electronic states (129 atoms): 50 s on one H100.", "ωB97M-V single points on 3 structures in our DFT code, with a search for lower electronic states (129 atoms): 124 s on one H100.", "r²SCAN+rVV10 force constants by finite differences in our DFT code, 4 runs (126 to 129 atoms): 893 to 4,764 s each on 16 vCPUs (AMD EPYC, Intel Xeon).", "r²SCAN+rVV10 force constants by finite differences in our DFT code (3 atoms): 103 s on 8 vCPUs (AMD EPYC)."]}